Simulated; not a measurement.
{"formula": "C12H12Br2MnN4O2", "space_group": "C2/c", "property": "relaxed structure and formation energy", "method": {"name": "r²SCAN+rVV10", "program": "dft", "known_error": "On molecular and organic crystals with hydrogen in our tests, none with a Hubbard U, it put 14 formation energies 0.1 eV per atom below their measured enthalpies, and made volumes 5% too small, on average. Its competing phases and elements may have used any of our builds. Put on one zero, their energies agreed within 0.13 meV per atom in nine of ten, but about one magnetic run in fifty ended in another state."}, "notes": ["The hull is built from a list of measured and predicted phases of these elements, in the same method. Most of those were relaxed by a learned potential and then loosely by DFT, which in a few left the potential's cell as it was.", "In our tests the cohesive energies of 22 transition metals missed by 0.4 eV per atom on average, and a compound carries its elements' errors in proportion.", "The formation energy leaves out zero-point energy, which matters with so much hydrogen.", "The cohesive energy is relative to free atoms, and not to free molecules.", "An organic compound can lie far above the hull and still keep, since its bonds change only over high barriers.", "The groups are judged by their atoms' distances, and leave out bonds to metals.", "A label such as C1 counts that element's sites, in the structure's order.", "Our list of phases has no other structure of this formula, so none was compared.", "Its gap is called direct or indirect in the zone of the magnetic cell, which is twice as large as the crystal's primitive cell and folds its bands.", "Without a U, the gap in r²SCAN+rVV10 of a compound with moments on an open d shell can be several times too narrow.", "r²SCAN+rVV10 can choose the wrong magnetic order, or give one to a crystal that really has none."], "values": {"formation_energy_eV_per_atom": -0.162, "energy_above_hull_meV_per_atom": 320, "cohesive_energy_eV_per_atom": 4.76, "band_gap_eV": 1.42, "gap_is_direct": false, "least_direct_gap_eV": 1.44, "density_g_per_cm3": 2.11, "volume_Å3_per_atom": 10.94, "magnetic_order": "antiferromagnetic", "kind_of_order_is_decided_in_this_method": true, "net_moment_μB_per_formula_unit": 0.0, "covalent_groups_of_non_metals_per_formula_unit": {"C6H6N2O": 2}, "dimensions_of_bonding": 0, "is_polar": false, "nearest_neighbours_Å": {"O–H": 0.99, "C–H": 1.08, "C–N": 1.28, "Mn–N": 2.27, "H–Br": 2.35}, "neighbours": {"Mn": "4 N (2 at 2.27 and 2 at 2.29 Å) and 2 Br at 2.62 Å", "C1": "1 N at 1.35 Å and 2 C at 1.39 and 1.45 Å", "C2, C4 and C6": "1 H at 1.08 Å and 2 C at 1.39 Å (C–C–C 118 to 119°)", "C3 and C5": "1 H at 1.08 to 1.09 Å, 1 N at 1.28 to 1.33 Å and 1 C at 1.39 to 1.45 Å (N–C–C 118 to 123°)", "O": "1 H at 0.99 Å and 1 N at 1.37 Å", "N1": "2 C at 1.33 and 1.35 Å (118° apart) and 1 Mn at 2.27 Å", "N2": "1 C at 1.28 Å, 1 O at 1.37 Å (C–N–O 115°) and 1 Mn at 2.29 Å", "H1, H2, H3, H4 and H6": "1 C at 1.08 to 1.09 Å", "H5": "1 O at 0.99 Å, facing 1 Br at 2.35 Å (O–H···Br 147°)", "Br": "1 H at 2.35 Å (bonded to another atom) and 1 Mn at 2.62 Å"}, "lowest_mixture_of_other_formulas": [{"formula": "NH4Br", "space_group": "P-43m", "share_of_atoms": 0.364, "formation_energy_eV_per_atom": -0.6, "structure_is_from": "the Materials Project"}, {"formula": "C", "share_of_atoms": 0.338}, {"formula": "NH4CH2O2N", "space_group": "Ibam", "share_of_atoms": 0.111, "formation_energy_eV_per_atom": -0.731, "structure_is_from": "the Materials Project"}, {"formula": "C3H6N6", "space_group": "P2_1/c", "share_of_atoms": 0.076, "formation_energy_eV_per_atom": -0.23}, {"formula": "Mn3O4", "space_group": "I4_1/amd", "share_of_atoms": 0.071, "formation_energy_eV_per_atom": -2.125}, {"formula": "NH3", "space_group": "P2_13", "share_of_atoms": 0.04, "formation_energy_eV_per_atom": -0.365, "structure_is_from": "the Materials Project"}], "energy_above_that_mixture_meV_per_atom": 320}, "structure": {"cell": {"a": 7.674, "b": 12.717, "c": 15.042, "beta": 100.27}, "sites": [["Mn", "4e", 0, 0.1342, 0.25], ["C", "8f", 0.0594, 0.3001, 0.4041], ["C", "8f", 0.1062, 0.1315, 0.6001], ["C", "8f", 0.1158, 0.2583, 0.0942], ["C", "8f", 0.1339, 0.3748, 0.4669], ["C", "8f", 0.191, 0.2061, 0.6603], ["C", "8f", 0.1954, 0.0908, 0.5354], ["O", "8f", 0.1676, 0.3576, 0.8622], ["N", "8f", 0.1458, 0.2599, 0.3413], ["N", "8f", 0.1664, 0.1782, 0.1438], ["H", "8f", 0.0252, 0.1053, 0.8933], ["H", "8f", 0.0612, 0.4034, 0.5175], ["H", "8f", 0.1249, 0.2402, 0.7114], ["H", "8f", 0.1344, 0.0338, 0.4859], ["H", "8f", 0.1498, 0.4158, 0.8182], ["H", "8f", 0.198, 0.2942, 0.0508], ["Br", "8f", 0.2392, 0.4955, 0.693]], "relaxed_in": "r²SCAN+rVV10", "before_relaxation": {"source": "a measured one from the Crystallography Open Database", "space_group": "C2/c", "cell": {"a": 7.749, "b": 12.994, "c": 15.388, "beta": 100.61}, "sites": [["Mn", "4e", 0, 0.1375, 0.25], ["C", "8f", 0.0588, 0.3012, 0.4036], ["C", "8f", 0.1132, 0.128, 0.6007], ["C", "8f", 0.1147, 0.2582, 0.095], ["C", "8f", 0.1319, 0.3737, 0.4653], ["C", "8f", 0.1959, 0.201, 0.6603], ["C", "8f", 0.2, 0.0906, 0.5373], ["O", "8f", 0.169, 0.3545, 0.8624], ["N", "8f", 0.1432, 0.2632, 0.3411], ["N", "8f", 0.1647, 0.1815, 0.1446], ["H", "8f", 0.0015, 0.1043, 0.8961], ["H", "8f", 0.0689, 0.3986, 0.5084], ["H", "8f", 0.135, 0.2267, 0.704], ["H", "8f", 0.146, 0.0411, 0.4956], ["H", "8f", 0.159, 0.402, 0.827], ["H", "8f", 0.1882, 0.2866, 0.0581], ["Br", "8f", 0.2425, 0.4896, 0.6917]]}}, "measured": ["Measured at 200 K: a = 7.749 Å, b = 12.994 Å, c = 15.388 Å and β = 100.61° (Zeitschrift für Kristallographie - New Crystal Structures 226, 523, 2011; COD 8103217). The relaxed volume is 5.2% smaller. In the measured cell, the relaxed fractional coordinates put every atom but H within 0.09 Å of its measured place, and every H within 0.24 Å. A measured place of H is often rough, above all where it was found with X-rays, which hardly see H and put it too near the atom that it is bonded to."], "notes_on_the_results": {"notes": ["DFT reaches this structure both by itself and after a learned potential has taken the relaxation's first steps. No distortion of lower symmetry was looked for, except any that an order of spins or orbitals brings, so the crystal may be unstable against one.", "Its volume ends 5% smaller than in the measured structure from which it began. The calculation leaves out thermal and zero-point expansion.", "The strongest bonds, judged by their lengths, form separate MnC₁₂O₂N₄H₁₂Br₂ groups, and the shortest contact between those is H–H at 2.16 Å. Between atoms other than H it is C–O at 3.33 Å.", "The formation energy is relative to antiferromagnetic δ-Mn (lower in r²SCAN+rVV10 than its usual form), graphite, O₂ molecules, N₂ molecules, H₂ molecules and solid Br₂.", "The spins lie 7.4 Å or more apart and hardly couple, so they would be paramagnetic at all but the lowest temperatures."]}, "run_times": {"relaxation_and_ground_state": ["The learned potential PET-OMat, first guess at the structure, which DFT may not use (66 atoms): 22 s on 4 vCPUs (AMD EPYC).", "r²SCAN+rVV10 single point, 15 runs (spin-polarised): from 12 s (66 atoms, 18 k-points, light settings) to 41 s (132 atoms, 9 k-points, light settings) on 16 vCPUs, summing to 5.5 min.", "r²SCAN+rVV10 relaxation, 5 runs (spin-polarised): from 35 s (66 atoms, 54 k-points, 2 steps) to 1.8 min (132 atoms, 36 k-points, 2 steps) on 16 vCPUs, summing to 5.3 min.", "r²SCAN+rVV10 single point with band energies, 2 runs (132 atoms, 36 k-points, spin-polarised): 3.6 min (bands at 46 k-points) and 3.6 min (bands at 53 k-points) on 16 vCPUs (AMD EPYC).", "Together these used 4.8 vCPU-hours."]}}